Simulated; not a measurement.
{"formula": "Mg3Ir", "space_group": "P6_3/mmc", "property": "Mössbauer parameters", "of": {"nucleus": "193Ir"}, "method": {"name": "r²SCAN", "program": "dft", "known_error": "These runs use's own PAW data, which differ from the ground state's."}, "notes": ["Spin–orbit coupling is left out, which can move the gradients at and beside Ir. In our tests it moved some heavy elements' by next to nothing, and Bi's in Bi₂Se₃ by over half.", "The remaining notes are on the crystal's structure and ground state.", "A real form can lie above another if it is made at high pressure or temperature. DFT can also misrank two forms, as r²SCAN puts rutile above anatase, and hcp Co above bcc."], "caution": "The crystal's structure or ground state is in some doubt; see the notes after the results.", "values": {"sites": {"Ir": {"isomer_shift_mm_per_s": 1.06, "quadrupole_splitting_mm_per_s": -0.53, "Vzz_1e21_V_per_m2": -3.46, "asymmetry": 0, "Vzz_axis": "along c (towards a neighbouring Mg)"}}}, "structure": {"cell": {"a": 4.551, "c": 8.207}, "sites": [["Mg", "2b", 0, 0, 0.25], ["Mg", "4f", "1/3", "2/3", 0.5779], ["Ir", "2c", "1/3", "2/3", 0.25]], "relaxed_in": "r²SCAN", "starting_structure": "a calculated one from the Materials Project"}, "ground_state": {"method": "r²SCAN", "program": "dft", "energy_above_hull_meV_per_atom": 16, "magnetic_order": "none"}, "notes_on_the_results": {"notes": ["The parameters are for atoms at rest. Velocities are for the γ ray of 73 keV. The splitting has the sign of eQVzz, for the ground level's tabulated quadrupole moment Q of +751 mb (Stone, IAEA, INDC(NDS)-0833, 2021).", "At Ir, a coarser mesh of k-points changes the quadrupole splitting by 0.13 mm/s.", "By Löwdin's projections in the DFT code, Ir's d orbitals hold 8.89 electrons, and dxy + dx²−y² − (dxz + dyz)/2 − dz² is −0.02, with z along the axis of Vzz. These counts move charge from anions to cations, so they compare only between sites with like neighbours, and to about 0.03 electron. A positive imbalance makes Vzz more positive, but uneven p orbitals, which aren't counted, often outweigh it.", "The isomer shift is against Ir metal, from the density at the nucleus by a straight line that is fitted to the measured shifts of 7 sites. So few sites make the known error itself unsure, and five of them are complex ions, which we calculated in salts of our own choice.", "The remaining notes are on the crystal's structure and ground state.", "The crystal lies 16 meV per atom above another structure of this formula, one from the Materials Project in space group P6_3cm."]}, "run_times": {"this_property": ["r²SCAN single point with electric field gradients (8 atoms, 3,240 k-points): 72 s on 4 vCPUs (Intel Xeon).", "r²SCAN single point with electric field gradients on a coarser k-mesh as a check (8 atoms, 1,568 k-points): 21 s on 4 vCPUs (Intel Xeon).", "r²SCAN single point (8 atoms, 726 k-points): 10 s on 4 vCPUs (AMD EPYC).", "Together these used 6.9 vCPU-minutes."]}}